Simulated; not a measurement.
{"material": "amorphous Hf₆₅Sc₃₅ oxynitride with 50% N", "nominal_atomic_percent": {"Hf": 26.42, "N": 29.67, "O": 29.67, "Sc": 14.23}, "how_its_cells_were_made": "The learned potential PET-MAD-S 1.6 cooled 6 melts of about 101 atoms (starting temperature 4400 to 4500 K) at 97 to 290 K/ps, with its pressure corrected to DFT's, to 45% of their starting temperature, and then to 300 K in a few ps. VASP, in r²SCAN+rVV10 without spin, then relaxed each glass's atoms and volume at 0 K. Springs kept the hot anions from pairing. So fast a quench leaves more disorder than a real glass has, and the composition may really crystallise or unmix.", "cell": "Number 5 of 6. One cell's values scatter about the glass's.", "atoms_in_the_cell": {"Hf": 27, "N": 30, "O": 30, "Sc": 14}, "structure": {"method": "A learned potential's quench, last relaxed in r²SCAN+rVV10 by our DFT code.", "cubic_cell_side_angstrom": 10.911, "positions_angstrom": {"Hf": [[3.47, 7.07, 1.24], [0.57, 1.45, 8.8], [9.9, 10.12, 10.16], [5.59, 9.28, 6.6], [9.83, 5.08, 2.19], [3.92, 1.99, 8.3], [2.18, 6.05, 7.41], [7.62, 1.64, 10.6], [5.03, 6.8, 4.25], [8.21, 9.0, 4.89], [7.44, 6.67, 7.22], [6.39, 8.03, 1.44], [8.94, 3.24, 5.65], [6.2, 1.47, 5.44], [4.62, 10.02, 3.38], [0.98, 6.97, 10.3], [3.12, 4.6, 9.85], [9.88, 1.86, 2.9], [3.92, 4.26, 5.74], [9.92, 4.25, 8.51], [1.46, 10.26, 1.43], [5.94, 10.12, 9.66], [10.69, 8.76, 7.3], [6.99, 4.37, 3.15], [0.34, 10.62, 4.6], [5.12, 7.11, 9.45], [6.63, 3.68, 7.87]], "N": [[6.39, 8.32, 8.32], [8.58, 1.1, 1.37], [0.75, 0.9, 2.63], [8.0, 4.71, 6.77], [2.14, 1.5, 7.54], [4.61, 8.12, 2.63], [10.45, 8.24, 9.42], [7.98, 0.11, 9.34], [6.55, 7.67, 5.48], [0.01, 3.47, 2.08], [1.35, 9.51, 6.28], [3.5, 6.36, 5.77], [6.97, 10.49, 5.81], [2.97, 6.8, 9.15], [10.09, 2.39, 7.51], [5.0, 8.56, 10.88], [4.71, 10.85, 8.04], [4.95, 1.16, 3.82], [2.97, 4.21, 7.71], [6.04, 3.18, 1.57], [2.46, 3.5, 4.58], [1.79, 8.12, 0.92], [5.08, 2.74, 6.73], [10.51, 10.65, 8.3], [1.15, 9.11, 3.53], [8.9, 4.74, 4.01], [0.75, 0.45, 10.69], [5.82, 0.76, 0.16], [4.0, 9.32, 5.23], [7.55, 2.37, 4.09]], "O": [[8.79, 6.07, 8.78], [6.84, 6.63, 10.79], [9.11, 7.58, 6.26], [2.76, 2.54, 10.11], [10.26, 6.54, 0.71], [9.3, 10.74, 3.74], [10.4, 9.48, 1.21], [8.98, 8.11, 3.2], [10.85, 3.12, 9.96], [10.43, 1.97, 4.88], [6.66, 9.87, 2.71], [8.11, 4.69, 1.33], [9.65, 9.98, 6.01], [0.63, 5.48, 8.81], [10.74, 4.46, 6.26], [0.75, 7.05, 6.3], [7.82, 3.48, 9.57], [6.43, 6.33, 2.66], [7.97, 8.95, 0.33], [1.97, 0.87, 5.04], [4.57, 5.58, 0.02], [0.39, 6.07, 3.4], [1.97, 5.33, 0.46], [2.83, 2.9, 1.79], [5.51, 4.78, 4.54], [3.35, 5.95, 2.9], [5.08, 3.33, 9.66], [3.3, 10.86, 2.08], [7.62, 2.11, 6.86], [5.92, 5.57, 8.24]], "Sc": [[2.86, 10.73, 6.5], [8.78, 7.19, 10.37], [1.97, 4.54, 2.82], [6.5, 4.61, 0.07], [10.18, 6.02, 5.2], [8.65, 9.98, 2.04], [0.05, 7.87, 2.38], [2.17, 8.08, 5.04], [6.61, 1.36, 2.47], [4.46, 2.25, 0.59], [1.13, 2.68, 6.01], [2.84, 1.66, 3.41], [1.08, 2.39, 0.67], [8.81, 0.51, 7.4]]}}, "density": {"method": "The volume that VASP's r²SCAN+rVV10 gave after the learned potential's quench.", "known_error": "It was 4% from the measured density (root mean square) in 45 oxide glasses and dense films.", "g_per_cm3": 8.12}, "thermal_conductivity": {"method": "Calculated by the harmonic theory of Allen and Feldman, in r²SCAN+rVV10 without spin, by our plane-wave PAW DFT code. That relaxed the cell's atoms again at its volume, to 0.003 eV/Å, and found its force constants by perturbation theory, at 500 eV and Γ. They were interpolated to 4×4×4 wavevectors, with the long-ranged forces of the Born charges. A mode's diffusivity sums its couplings to the others by the heat flux, and we gave that sum's delta function a Gaussian's standard deviation of 1.1 meV, which is four spacings of the lower half of the modes. The modes have Bose–Einstein statistics, and the structure is frozen at every temperature. Anharmonicity, the long free paths of sound waves, any electrons' heat and a film's interfaces are left out.", "known_error": "It usually reads low, and it failed its check on films. For about 55 bulk oxide glasses at room temperature, it gave a median 0.8 of the measured value, and 0.65 to 1.1 for eight in ten. About a quarter of those were measured as diffusivities, which we multiplied by our own heat capacities. For 19 oxide and nitride films the median was 0.8 too, but that range was 0.5 to 1.6, and it predicted the changes between one laboratory's films no better than assuming none. In–Zn and In–Ga–Zn oxides read 0.45 to 0.75, and no oxide of Hf or Zr could be checked. Other temperatures are nearly unchecked, and the cold values can be much lower still, as Si₃N₄'s was at 100 K.", "at_300_k_w_per_m_k": 0.791, "along_x_y_and_z_at_300_k_w_per_m_k": [0.769, 0.794, 0.81], "by_temperature_w_per_m_k": {"100 K": 0.387, "150 K": 0.534, "200 K": 0.648, "250 K": 0.731, "300 K": 0.791, "400 K": 0.866, "500 K": 0.908, "600 K": 0.933}}, "dielectric_response": {"method": "Perturbation theory in r²SCAN+rVV10 by our DFT code, on a shifted 2×2×2 mesh, with the ions' part from the harmonic modes at Γ. One soft mode can dominate that part in a cell.", "known_error": "These weren't themselves checked against measurements. In 356 oxide cells both constants were a median 2% above those of a method in VASP, whose static constant erred by about 25% against measured oxides. That one was 1.6 to 1.8 times too high for five of nine films with much La or Zr, and only 0.4 to 0.6 of the four highest measured constants, those of Nb₂O₅, SrTa₂O₆, LaLuO₃ and a bismuth borate.", "electronic_dielectric_constant": 5.91, "static_dielectric_constant": 22.7, "mean_born_charges_e": {"Hf": 4.7, "N": -3.28, "O": -2.72, "Sc": 3.78}}, "notes_on_the_results": {"remarks": ["1 of the 6 melts showed Bragg peaks at first, and ended amorphous only when cooled again, faster."]}, "run_times": ["r²SCAN+rVV10 relaxation, perturbation theory with a field and Allen–Feldman sums in our DFT code (101 atoms): 938 s on 16 vCPUs (AMD EPYC)."]}